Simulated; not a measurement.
{"formula": "Sc2ZrCo9", "space_group": "R-3m", "property": "Bader charges", "method": {"name": "r²SCAN, with Bader's analysis of the density", "program": "our DFT code", "known_error": "In our tests on over 100 crystals, our DFT code's and VASP's mean charges of an element differed by 0.01 e in the median, and by about 0.3 e at most, in perchlorates, where our DFT code's match a calculation with all the electrons."}, "notes": ["Sites are numbered by element in the order of the structure's list, and are given only where an element's atoms differ by 0.05 e or more.", "A Bader charge is not an oxidation state: in a salt it's usually smaller, and in an alloy it also counts how the atoms share the space.", "Our own script averages the atoms' charges, and gives any maximum of the density on a bond between two like atoms of a non-metal or metalloid to those atoms.", "Electrons between the atoms, as in an electride, count as an atom's unless the density has a maximum there.", "The remaining notes are on the crystal's structure and ground state.", "r²SCAN puts the magnetic metals Cr, Fe and Co too low in energy beside many of their compounds, so one that has been made can seem unstable, most of all where that element is among its competing phases.", "r²SCAN can give a metal moments that are too large, or that the real one lacks, and can choose the wrong order."], "values": {"mean_charges_e": {"Sc": 1.49, "Zr": 1.6, "Co": -0.51}, "charges_of_unlike_sites_e": {"Co1": -0.68, "Co2": -0.38, "Co3": -0.52}, "mean_basin_volumes_Å3": {"Sc": 10.5, "Zr": 14.1, "Co": 13.7}}, "structure": {"cell": {"a": 4.83, "c": 23.577}, "sites": [["Sc", "6c", 0, 0, 0.1419], ["Zr", "3a", 0, 0, 0], ["Co", "3b", 0, 0, 0.5], ["Co", "6c", 0, 0, 0.3337], ["Co", "18h", 0.1654, 0.8346, 0.2501]], "relaxed_in": "r²SCAN", "starting_structure": "a calculated one from the Alexandria database"}, "ground_state": {"method": "r²SCAN", "program": "our DFT code", "energy_above_hull_meV_per_atom": 29, "magnetic_order": "ferromagnetic"}, "run_times": {"this_property": ["Our DFT code, r²SCAN single point with Bader charges (12 atoms, 500 k-points, spin-polarised): 34 s on 16 vCPUs (AMD EPYC)."]}}